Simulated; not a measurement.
{"formula": "Ti3Zn3N", "space_group": "Fd-3m", "property": "vacancy", "of": {"defect": "N vacancy", "charge": 0}, "method": {"name": "r²SCAN supercell, relaxed in a fixed cell", "program": "dft", "known_error": "In 25 pure metals the vacancy's energy was 0.3 eV from the measured one on average and up to 1.1 eV off; no alloy or metallic compound was checked, and of magnetic compounds only two oxides, whose O vacancies were 0.3 and 0.9 eV too high."}, "notes": ["It is in an antiferromagnetic supercell of 56 atoms that repeats every 8.1 Å.", "In the compound the chemical potential of N is at most its element's, and wherever it is lower, the vacancy costs less by as much."], "caution": "The crystal's structure or ground state is in some doubt; see the notes after the results.", "structure": {"origin_choice": 2, "cell": {"a": 11.4}, "sites": [["Ti", "48f", 0.4445, 0.125, 0.125], ["Zn", "16c", 0, 0, 0], ["Zn", "32e", 0.2089, 0.2089, 0.2089], ["N", "16d", 0.5, 0.5, 0.5]], "relaxed_in": "r²SCAN", "starting_structure": "a calculated one from the Materials Project"}, "values": {"formation_energy_with_its_atom_put_in_its_element_eV": 4.77, "the_same_with_no_atom_moved_eV": 4.97, "element_as": "N₂ molecules", "change_of_net_moment_muB": 0.0}, "ground_state": {"method": "r²SCAN", "program": "dft", "energy_above_hull_meV_per_atom": 0, "magnetic_order": "antiferromagnetic", "kind_of_order_is_decided_in_this_method": false}, "notes_on_the_results": {"notes": ["A magnetic order or a slight distortion makes its N atoms unlike, and this is the cheapest that was calculated.", "Relaxing moves the nearest atoms: 6 Ti by 0.07 Å outwards on average.", "A learned potential (PET-OMat) gave DFT its first guesses, and found no other low minimum by pushing the atoms around this vacancy. Also relaxed: another N, 0.04 eV higher (its largest move is Ti's 0.08 Å).", "The remaining notes are on the crystal's structure and ground state.", "The magnetic order is undecided, since the lowest states are too close to rank with confidence. DFT often gives a metal weak moments that the real one lacks, so this one's may not be real."]}, "run_times": {"this_property": ["The learned potential PET-OMat, relaxations of a supercell with a vacancy (55 atoms, 2 defect positions): 41 s on 16 vCPUs (AMD EPYC).", "r²SCAN relaxation in a fixed cell, 3 runs (25 k-points, spin-polarised): from 67 s (55 atoms, 4 steps) to 4.0 min (56 atoms, 5 steps) on 16 vCPUs (AMD EPYC), summing to 7.8 min.", "r²SCAN single point, 5 runs (spin-polarised): from 55 s (55 atoms, 25 k-points) to 21 min (55 atoms, 196 k-points) on 16 vCPUs (AMD EPYC), summing to 29 min.", "r²SCAN single point (28 atoms, 50 k-points, spin-polarised): 77 s on 4 vCPUs (AMD EPYC).", "Together these used 10 vCPU-hours.", "Its runs, timed or not, include those on the perfect crystal, but not any shared ones behind its element's energy."]}}